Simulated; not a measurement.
{"formula": "CaY2", "space_group": "Cmcm", "property": "magnetic ground state among collinear orders", "method": {"name": "r²SCAN", "program": "dft", "known_error": "On metals with no moment on V to Ni or in an f shell in our tests, it told rightly whether a magnet has a net moment or is an antiferromagnet in 4 of 7, gave moments to 7 of 18 that have no magnetic order, and made weak magnets' moments several times too large. Its competing phases and elements may have used any of our builds. Put on one zero, their energies agreed within 0.13 meV per atom in nine of ten, but about one magnetic run in fifty ended in another state."}, "notes": ["The moments are spins alone, and a site's is that within a sphere whose radius is about 0.4 of its atom's shortest bond.", "A label such as Y1 counts that element's sites, in the structure's order.", "r²SCAN can give a metal moments that are too large, or that the real one lacks, and can choose the wrong order."], "caution": "Some of these results are doubtful; see the notes after them.", "values": {"magnetic_order": "ferromagnetic", "kind_of_order_is_decided_in_this_method": false, "net_moment_μB_per_formula_unit": 1.52, "magnetisation_T": 0.16, "site_moments_μB": {"Ca": 0.09, "Y1": 0.37, "Y2": 0.44}, "spin_polarisation_at_fermi_level_percent": -4, "list_of_orders": [{"order": "parallel spins", "energy_meV_per_magnetic_atom": 0}, {"order": "spins opposed in half of the Y1–Y2 pairs at 3.63 Å, half of the Y2–Y2 pairs at 3.66 Å, half of the Y1–Y1 pairs at 5.55 Å and half at 6.19 Å", "energy_meV_per_magnetic_atom": 3.1}, {"order": "spins opposed in 1/4 of the Y1–Y2 pairs at 3.63 Å, 1/4 of the Y2–Y2 pairs at 3.66 Å, 1/4 of the Y1–Y1 pairs at 5.55 Å and 1/4 at 6.19 Å", "energy_meV_per_magnetic_atom": 9.0}]}, "structure": {"cell": {"a": 3.687, "b": 19.538, "c": 6.003}, "sites": [["Ca", "4c", 0, 0.057, 0.25], ["Y", "4c", 0, 0.3803, 0.25], ["Y", "4c", 0, 0.7243, 0.25]], "relaxed_in": "r²SCAN", "starting_structure": "a calculated one from the Alexandria database"}, "ground_state": {"method": "r²SCAN", "program": "dft", "energy_above_hull_meV_per_atom": 65}, "notes_on_the_results": {"notes": ["By their coarse meshes of k-points, the list's energies can be several meV off.", "The polarisation is averaged over about 0.1 eV, and is negative since it favours the minority spin.", "Another structure of this formula, one built by analogy in space group C2/m, lies 12 meV per atom below the crystal.", "The magnetic order is undecided, since the lowest states are too close to rank with confidence. One of them has opposed spins and no net moment, and the values are for another.", "This is the lowest state found from 20 collinear starts. The list's distances and energies, per Y, are from rougher runs with fewer k-points, on the structure relaxed from parallel spins. With the two compared states relaxed and with the full k-points, the best other state lies 1.9 meV per Y higher. The list leaves out further states, from +16.9 up."]}}